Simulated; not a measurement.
{"formula": "NaZnSiO3(OH)", "space_group": "P2_12_12_1", "property": "phonon spectrum", "method": {"name": "harmonic phonons by finite displacements in r²SCAN", "program": "The DFT code for the forces and phonopy 4.13 for the interpolation, with our own scripts for the force constants and sums", "known_error": "In our tests of r²SCAN on insulators without moments, the highest optical frequency at Γ, without any longitudinal shift, was typically 1.3% from the measured one (91 crystals) and the entropy at 298 K 1.2% (62), with nine in ten within about 6 and 4%, but one soft polar mode was 30% too low."}, "notes": ["The force constants are from frozen waves at 8 distinct wavevectors, on a superlattice that is at least 10 Å across.", "The LO–TO splitting is from Born charges and ε∞ found by perturbation theory with r²SCAN.", "The optical frequencies at Γ are without the shift of the longitudinal modes.", "The sums over the modes are given whether or not the crystal survives to each temperature, and leave out anharmonicity and thermal expansion.", "An instability between the calculated wavevectors could be missed, as could a weak one to a uniform strain.", "The Debye temperature is that of a Debye spectrum with the same mean frequency, and can lie far from the usual one, which rests on the sound waves.", "The dispersion's lines are in the reciprocal axes of the conventional cell, and run from Γ up to the wave that doubles the primitive cell. A point with * is interpolated, which is least sure for the lowest branches, and can make a real mode imaginary. At ζ = 0 the longitudinal modes have their shift for that direction. Only the lowest and the highest modes are listed, and … stands for the rest.", "Wavevectors q are in the reciprocal axes of the conventional cell.", "The remaining notes are on the crystal's structure and ground state.", "The gap in r²SCAN is typically 20 to 30% too narrow, by our tests."], "structure": {"cell": {"a": 5.143, "b": 7.648, "c": 9.359}, "sites": [["Na", "4a", 0.0263, 0.2085, 0.3342], ["Zn", "4a", 0.0224, 0.1102, 0.9897], ["H", "4a", 0.0252, 0.2815, 0.6232], ["Si", "4a", 0.0111, 0.4853, 0.8386], ["O", "4a", 0.0815, 0.9625, 0.8263], ["O", "4a", 0.107, 0.1683, 0.5912], ["O", "4a", 0.1321, 0.832, 0.5691], ["O", "4a", 0.1752, 0.5187, 0.3501]], "relaxed_in": "r²SCAN", "starting_structure": "a calculated one from the Materials Project"}, "values": {"has_imaginary_modes": false, "highest_frequency_cm-1": 2924, "optical_frequencies_at_gamma_cm-1": [67, 82, 88, 98, 100, 100, 107, 121, 124, 124, 125, 140, 143, 146, 151, 154, 155, 157, 166, 168, 170, 173, 182, 183, 186, 187, 189, 194, 202, 218, 226, 229, 238, 249, 258, 260, 262, 293, 301, 309, 328, 328, 330, 334, 346, 379, 384, 393, 396, 432, 439, 446, 454, 487, 501, 504, 511, 517, 526, 546, 550, 562, 568, 583, 584, 813, 822, 823, 828, 886, 888, 910, 922, 924, 930, 932, 942, 943, 954, 962, 984, 1030, 1033, 1034, 1061, 1221, 1227, 1234, 1239, 2815, 2821, 2873, 2895], "highest_longitudinal_frequency_at_gamma_cm-1": 2924, "frequencies_at_zone_boundary_cm-1": {"q = (0, 0, 1/2)": [49, 49, 55, 55, 95, 95, 101, 101, 113, 113, 118, 118, 133, 133, 139, 139, 142, 142, 149, 149, 155, 155, 168, 168, 181, 181, 188, 188, 191, 191, 195, 195, 218, 218, 237, 237, 253, 253, 262, 262, 301, 301, 321, 321, 334, 334, 345, 345, 386, 386, 396, 396, 436, 436, 451, 451, 494, 494, 513, 513, 521, 521, 550, 550, 565, 565, 585, 585, 819, 819, 825, 825, 890, 890, 918, 918, 926, 926, 942, 942, 959, 959, 983, 983, 1034, 1034, 1064, 1064, 1223, 1223, 1241, 1241, 2818, 2818, 2887, 2887], "q = (0, 1/2, 0)": [55, 55, 62, 62, 80, 80, 99, 99, 118, 118, 122, 122, 125, 125, 134, 134, 137, 137, 161, 161, 169, 169, 176, 176, 180, 180, 188, 188, 196, 196, 202, 202, 220, 220, 224, 224, 258, 258, 262, 262, 294, 294, 311, 311, 336, 336, 339, 339, 384, 384, 396, 396, 446, 446, 447, 447, 496, 496, 510, 510, 536, 536, 556, 556, 564, 564, 593, 593, 817, 817, 828, 828, 893, 893, 917, 917, 934, 934, 943, 943, 956, 956, 976, 976, 1031, 1031, 1046, 1046, 1223, 1223, 1239, 1239, 2850, 2850, 2912, 2912], "q = (0, 1/2, 1/2)": [59, 59, 79, 79, 94, 94, 95, 95, 113, 113, 114, 114, 135, 135, 135, 135, 157, 157, 160, 160, 164, 164, 165, 165, 182, 182, 186, 186, 192, 192, 195, 195, 218, 218, 221, 221, 255, 255, 257, 257, 298, 298, 317, 317, 334, 334, 342, 342, 389, 389, 392, 392, 446, 446, 449, 449, 497, 497, 508, 508, 543, 543, 543, 543, 566, 566, 591, 591, 818, 818, 826, 826, 898, 898, 899, 899, 940, 940, 940, 940, 970, 970, 972, 972, 1038, 1038, 1043, 1043, 1223, 1223, 1239, 1239, 2856, 2856, 2892, 2892], "q = (1/2, 0, 1/2)": [74, 74, 83, 83, 100, 100, 101, 101, 110, 110, 114, 114, 134, 134, 135, 135, 143, 143, 144, 144, 158, 158, 166, 166, 180, 180, 181, 181, 196, 196, 213, 213, 219, 219, 234, 234, 257, 257, 257, 257, 296, 296, 310, 310, 320, 320, 336, 336, 385, 385, 401, 401, 443, 443, 462, 462, 487, 487, 505, 505, 531, 531, 550, 550, 571, 571, 579, 579, 821, 821, 825, 825, 899, 899, 904, 904, 920, 920, 936, 936, 987, 987, 994, 994, 1034, 1034, 1044, 1044, 1227, 1227, 1233, 1233, 2820, 2820, 2874, 2874], "q = (1/2, 1/2, 1/2)": [81, 81, 81, 81, 107, 107, 107, 107, 121, 121, 121, 121, 134, 134, 134, 134, 146, 146, 146, 146, 164, 164, 164, 164, 181, 181, 181, 181, 200, 200, 200, 200, 219, 219, 219, 219, 259, 259, 259, 259, 301, 301, 301, 301, 326, 326, 326, 326, 396, 396, 396, 396, 453, 453, 453, 453, 498, 498, 498, 498, 542, 542, 542, 542, 578, 578, 578, 578, 823, 823, 823, 823, 899, 899, 899, 899, 931, 931, 931, 931, 991, 991, 991, 991, 1039, 1039, 1039, 1039, 1229, 1229, 1229, 1229, 2856, 2856, 2856, 2856], "q = (1/2, 0, 0)": [83, 83, 88, 88, 97, 97, 101, 101, 110, 110, 119, 119, 124, 124, 137, 137, 149, 149, 151, 151, 155, 155, 164, 164, 172, 172, 178, 178, 193, 193, 203, 203, 220, 220, 235, 235, 253, 253, 271, 271, 292, 292, 314, 314, 320, 320, 336, 336, 386, 386, 400, 400, 442, 442, 460, 460, 486, 486, 504, 504, 530, 530, 551, 551, 571, 571, 581, 581, 819, 819, 827, 827, 899, 899, 903, 903, 919, 919, 942, 942, 982, 982, 997, 997, 1033, 1033, 1045, 1045, 1227, 1227, 1233, 1233, 2820, 2820, 2875, 2875], "q = (1/2, 1/2, 0)": [86, 86, 92, 92, 105, 105, 112, 112, 117, 117, 120, 120, 133, 133, 137, 137, 147, 147, 153, 153, 157, 157, 160, 160, 178, 178, 183, 183, 191, 191, 199, 199, 206, 206, 229, 229, 249, 249, 275, 275, 298, 298, 304, 304, 323, 323, 329, 329, 394, 394, 397, 397, 448, 448, 456, 456, 495, 495, 500, 500, 539, 539, 544, 544, 577, 577, 581, 581, 819, 819, 826, 826, 895, 895, 902, 902, 927, 927, 941, 941, 983, 983, 997, 997, 1033, 1033, 1043, 1043, 1228, 1228, 1230, 1230, 2852, 2852, 2861, 2861]}, "dispersion_cm-1": {"(ζ, 0, 0)": {"ζ = 0": [0, 0, 0, 67, 82, 88, 98, 100, 100, 107, 121, 123, 125, 126, 140, 146, 147, "…", 1239, 2815, 2821, 2879, 2895], "ζ = 1/4*": [45, 54, 80, 87, 89, 93, 101, 103, 106, 111, 112, 121, 123, 134, 136, "…", 1237, 2817, 2821, 2876, 2886], "ζ = 1/2": [83, 83, 88, 88, 97, 97, 101, 101, 110, 110, 119, 119, 124, 124, 137, 137, 149, 149, 151, 151, 155, 155, 164, 164, 172, 172, 178, 178, 193, 193, "…", 1045, 1045, 1227, 1227, 1233, 1233, 2820, 2820, 2875, 2875]}, "(0, ζ, 0)": {"ζ = 0": [0, 0, 0, 67, 82, 88, 98, 100, 101, 107, 122, 123, 124, 125, 143, 145, 146, "…", 1240, 2815, 2873, 2895, 2924], "ζ = 1/4*": [30, 34, 60, 69, 82, 83, 91, 100, 105, 112, 113, 121, 128, 133, 136, "…", 1239, 2827, 2868, 2900, 2921], "ζ = 1/2": [55, 55, 62, 62, 80, 80, 99, 99, 118, 118, 122, 122, 125, 125, 134, 134, 137, 137, 161, 161, 169, 169, 176, 176, 180, 180, 188, 188, 196, 196, "…", 1046, 1046, 1223, 1223, 1239, 1239, 2850, 2850, 2912, 2912]}, "(0, 0, ζ)": {"ζ = 0": [0, 0, 0, 67, 85, 88, 98, 100, 100, 107, 121, 124, 125, 128, 140, 143, 146, "…", 1246, 2815, 2821, 2873, 2902], "ζ = 1/4*": [28, 28, 51, 65, 78, 94, 97, 98, 107, 112, 120, 125, 127, 134, 140, "…", 1245, 2816, 2820, 2877, 2898], "ζ = 1/2": [49, 49, 55, 55, 95, 95, 101, 101, 113, 113, 119, 119, 133, 133, 139, 139, 142, 142, 149, 149, 155, 155, 168, 168, 181, 181, 188, 188, 191, 191, "…", 1064, 1064, 1223, 1223, 1241, 1241, 2818, 2818, 2887, 2887]}}, "density_of_states": {"bin_width_cm-1": 200, "percent_of_modes": [32, 22, 17, 0, 17, 4, 4, 0, 0, 0, 0, 0, 0, 0, 4]}, "mean_frequency_cm-1": 561, "mean_frequency_by_element_cm-1": {"Na": 160, "Zn": 192, "H": 1626, "Si": 583, "O": 481}, "debye_temperature_of_the_mean_frequency_K": 1076, "widest_gap_cm-1": 1569, "branch_groups": [{"branches": 48, "range_cm-1": [0, 353], "kinetic_energy_percent": {"O": 43, "Na": 25, "Zn": 23}}, {"branches": 4, "range_cm-1": [379, 401], "kinetic_energy_percent": {"O": 83}}, {"branches": 4, "range_cm-1": [432, 462], "kinetic_energy_percent": {"O": 80, "Si": 15}}, {"branches": 12, "range_cm-1": [486, 593], "kinetic_energy_percent": {"O": 79, "Si": 16}}, {"branches": 4, "range_cm-1": [813, 829], "kinetic_energy_percent": {"O": 83, "Si": 13}}, {"branches": 12, "range_cm-1": [886, 1007], "kinetic_energy_percent": {"O": 58, "Si": 36}}, {"branches": 4, "range_cm-1": [1030, 1078], "kinetic_energy_percent": {"H": 79, "O": 15}}, {"branches": 4, "range_cm-1": [1221, 1246], "kinetic_energy_percent": {"H": 94}}, {"branches": 4, "range_cm-1": [2815, 2924], "kinetic_energy_percent": {"H": 93}}], "zero_point_energy_meV_per_atom": 104.3, "vibrational_free_energy_meV_per_atom": {"50 K": 104, "100 K": 103, "200 K": 94, "298 K": 79, "600 K": 1, "1000 K": -151}, "vibrational_entropy_J_per_K_mol_atoms": {"50 K": 1.2, "100 K": 4.8, "200 K": 11.9, "298 K": 17.7, "600 K": 30.8, "1000 K": 42.0}, "isochoric_heat_capacity_J_per_K_mol_atoms": {"50 K": 3.0, "100 K": 7.5, "200 K": 13.0, "298 K": 16.2, "600 K": 20.9, "1000 K": 22.9}, "isochoric_specific_heat_at_298_K_J_per_g_K": 0.713, "mean_on_site_force_constant_N_per_m": {"Na": 40, "Zn": 197, "H": 200, "Si": 746, "O": 325}, "rms_displacement_along_one_axis_at_298_K_Å": {"Na": 0.132, "Zn": 0.09, "H": 0.143, "Si": 0.081, "O": 0.105}, "rms_displacement_along_one_axis_at_0_K_Å": {"Na": 0.071, "Zn": 0.043, "H": 0.12, "Si": 0.044, "O": 0.061}, "rms_displacement_by_axis_at_298_K_Å": {"Na": {"a": 0.12, "b": 0.139, "c": 0.136}, "Zn": {"a": 0.092, "b": 0.09, "c": 0.089}, "H": {"a": 0.15, "b": 0.125, "c": 0.151}, "Si": {"a": 0.082, "b": 0.081, "c": 0.079}, "O": {"a": 0.106, "b": 0.102, "c": 0.108}}}, "ground_state": {"method": "r²SCAN", "program": "dft", "energy_above_hull_meV_per_atom": 0, "magnetic_order": "none"}, "notes_on_the_results": {"notes": ["The zone's boundary is listed only where a wave doubles the cell. The softest mode there has 41% of its kinetic energy on Zn, 37% on O and 14% on Si, and moves the atoms mostly along a. O moves furthest."]}, "run_times": {"this_property": ["r²SCAN single point (32 atoms, 32 k-points): 32 s on 4 vCPUs (AMD EPYC).", "r²SCAN single point, 216 runs: from 8 s (32 atoms, 32 k-points) to 28 s (64 atoms, 16 k-points) on 16 vCPUs (AMD EPYC), summing to 55 min.", "r²SCAN DFPT permittivity and Born charges with their ground state (32 atoms, 45 k-points, further k-points of its own for the field's response): 27 s on 16 vCPUs (AMD EPYC).", "phonopy, phonon spectrum and thermal properties from given force constants (32 atoms): 7 s on 4 vCPUs (AMD EPYC).", "phonopy, phonon density of states from given force constants (32 atoms): 3 s on 4 vCPUs (AMD EPYC).", "phonopy, phonon dispersion from given force constants (32 atoms): 2 s on 4 vCPUs (AMD EPYC).", "Together these used 15 vCPU-hours."]}}